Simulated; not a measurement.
{"formula": "K2Li2ZrS4", "space_group": "C2/m", "property": "effective masses", "method": {"name": "r²SCAN without spin–orbit coupling or phonons, as the bare bands' conductivity masses, averaged over each edge's carriers at 300 K", "program": "The DFT code and BoltzTraP2 26.3.1", "known_error": "In our tests against HSE06 with spin–orbit coupling, r²SCAN's mean masses were 8% off for the electrons of 12 semiconductors and 13% off for the holes of nine, which were mostly too light."}, "notes": ["A carrier's mass is the harmonic mean over directions.", "The distance to the next band is the least at one k-point, among the states within 0.1 eV of the edge.", "Values are capped at 50 mₑ. A heavier mass is only rough, and the interpolation's noise can make it far too light.", "The remaining notes are on the crystal's structure and ground state.", "The gap in r²SCAN is typically 20 to 30% too narrow, by our tests."], "values": {"electron_mass_mₑ": 0.65, "electron_masses_by_direction_mₑ": {"along b": 0.3, "along c": 0.75, "normal to the bc plane": "over 50"}, "electron_density_of_states_mass_mₑ": 1.7, "effective_density_of_conduction_states_at_300_K_per_cm3": 5.4e+19, "conduction_bottom_at": "Γ", "distance_to_the_next_conduction_band_eV": 1.25, "hole_mass_mₑ": 0.97, "hole_masses_by_direction_mₑ": {"along b": 0.41, "at 2° from a": 1.5, "at 2° from the normal to the ab plane": "over 50"}, "hole_density_of_states_mass_mₑ": 2.3, "effective_density_of_valence_states_at_300_K_per_cm3": 8.7e+19, "valence_top_at": "Γ", "distance_to_the_next_valence_band_eV": 0.06}, "structure": {"cell": {"a": 14.379, "b": 3.89, "c": 7.399, "beta": 110.09}, "sites": [["K", "4i", 0.1377, 0, 0.5602], ["Li", "4i", 0.3192, 0, 0.0155], ["Zr", "2a", 0, 0, 0], ["S", "4i", 0.1901, 0, 0.1685], ["S", "4i", 0.4852, 0, 0.2269]], "relaxed_in": "r²SCAN", "starting_structure": "a calculated one from the Alexandria database"}, "ground_state": {"method": "r²SCAN", "program": "dft", "energy_above_hull_meV_per_atom": 0, "magnetic_order": "none"}, "notes_on_the_results": {"notes": ["Electrons, whose edge lies at Γ: 0.30 mₑ along b, 0.75 along c and 150 normal to the bc plane, with a harmonic mean of 0.65. Their density-of-states mass, with all bands and valleys, is 1.66 mₑ. At the edge's own wavevector, the next band lies 1.36 eV higher. Among the states within 0.1 eV of the edge, that vertical distance falls to about 1.25 eV.", "Holes, whose edge lies at Γ: 0.41 mₑ along b, 1.52 at 2° from a and 53 at 2° from the normal to the ab plane, with a harmonic mean of 0.97. Their density-of-states mass, with all bands and valleys, is 2.28 mₑ. At the edge's own wavevector, the next band lies 0.12 eV lower. Among the states within 0.1 eV of the edge, that vertical distance falls to about 0.06 eV."]}, "run_times": {"this_property": ["r²SCAN single point with band energies (9 atoms, 60 k-points, bands at 86 k-points): 11 s on 4 vCPUs (Intel Xeon).", "r²SCAN single point with band energies, 4 runs (9 atoms, 60 k-points): from 6 s (bands at 278 k-points) to 8 s (bands at 320 k-points) on 16 vCPUs (AMD EPYC), summing to 27 s.", "BoltzTraP2, band interpolation and Boltzmann transport (9 atoms, 4 bands, 591 irreducible k-points): 5 s on 4 vCPUs (Intel Xeon).", "Together these used 8.3 vCPU-minutes."]}}